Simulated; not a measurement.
{"property": "migration barrier of a dopant or an impurity", "host": "LaAlO3", "host_structure": "rhombohedral", "guest": "Sn", "defect": "interstitial Sn", "charge": 4, "unpaired_electrons": 0, "choice_of_charge": "A rough first look in r²SCAN tried the charges +4, +2 and 0. This one was taken as the lowest of those over part of the gap. It needn't be the stable one at a given Fermi level.", "definition": "The highest point of the lowest path that was found on which the guest can travel without end in at least one direction, counted from the defect's lowest form (a form is a relaxed local minimum), at a fixed charge and spin. As for diffusion in equilibrium, the path needn't pass through that form, though a guest that starts there has to get out of it first. The guest may take a host atom's site while that atom stays beside it (within 3.3 Å for the lowest form, unless the path has a lower one, and about 4.7 Å on the way, or 0.3 Å more in the larger cell). It leaves out the energy to form the defect, and any trapping at others.", "method": "Plane-wave PAW DFT in our DFT code, on the host's r²SCAN lattice, with the supercell fixed and all atoms free. Forms were relaxed from many starts and joined by climbing-image elastic bands, in r²SCAN at 420 eV, in 80 sites with one mean-value k-point. The search then went on from its low forms and hops in 270 sites with the Γ point. In all it took 183 relaxations and 152 bands in r²SCAN. r²SCAN's barrier is from single points on the deciding structures, at 520 eV with one mean-value k-point. HSE06's adds to each of those the change from r²SCAN to HSE06 in the 80-site cell, where both relaxed the forms and the bands. HSE06 had no search of its own. The barrier has no spin polarisation. Single points at 420 eV, with the searches' k-points, then tested the lowest form and the highest saddle against r²SCAN's triplet and, if that lay under 2.5 eV above, against a start with opposite spins. Warnings about magnetism can come from those. A charged cell has a uniform background, and no correction, which would nearly cancel in a barrier. There is no zero-point, thermal, spin–orbit or added dispersion term.", "known_errors": "Against measured barriers of interstitials, r²SCAN missed 13 in covalent semiconductors, mostly silicon, by 0.11 eV on average (at worst 0.75 too low); 5 of H, Li and He in TiO₂, SnO₂ and In₂O₃ by 0.42 eV on average (at worst 1.15 too low); and 10 loosely measured ones, most in nitrides, by 0.43 eV on average (at worst 1.15 too low). HSE06 did about as well. None was of a halogen or in HfO₂, ZrO₂ or Al₂O₃, and a measured barrier can include trapping or be along a harder direction. The search can miss a lower form or path. A second one, with other random starts and twice the effort, moved 3 of 97 barriers by over 0.1 eV. VASP, on the same structures, came within 0.02 eV of 18 r²SCAN barriers of closed-shell defects in hosts with a gap, on average, and 0.11 at worst.", "doubts": ["Some of these results are doubtful; see the notes after them."], "migration_barrier_eV": {"r2SCAN": 2.8, "HSE06": 3.11}, "r2SCAN_barrier_is_for_travel": "in all three dimensions", "directions": {"about": "These are r²SCAN's as relaxed, and those by extent count from form A. Directions and planes are in the conventional cell, and stand for their equivalents, which together may span more dimensions than one path does. All but the lowest had a lighter search, and so are upper bounds.", "r2SCAN_barriers_by_extent_of_travel_eV": {"in all three dimensions": 2.8}, "if_it_never_rests_on_a_host_site": {"r2SCAN_barrier_eV": 0.64, "from_a_form_whose_r2SCAN_energy_is_eV": 2.16, "which_is": "Sn between the sites. Nearest to the guest are 6 O at 1.92 to 2.18 Å."}}, "path": {"about": "Structures and energies here are r²SCAN's as relaxed, before the final single points, and energies count from form A. A letter stands for all of a form's copies by symmetry, and a hop may be taken either way. Up to five of the lowest forms are listed, with those on the path. Other atoms than those named may lie well off their sites.", "forms": {"A": {"r2SCAN_energy_eV": 0.0, "is": "Sn on a site of Al, with a displaced Al atom 3.1 Å from it. Nearest to the guest are 6 O at 1.99 to 2.06 Å."}, "B": {"r2SCAN_energy_eV": 0.06, "is": "Sn on a site of Al, with a displaced Al atom 2.9 Å from it. Nearest to the guest are 6 O at 1.96 to 2.05 Å."}, "C": {"r2SCAN_energy_eV": 0.08, "is": "Sn on a site of Al, with a displaced Al atom 2.9 Å from it. Nearest to the guest are 6 O at 1.96 to 2.05 Å."}, "D": {"r2SCAN_energy_eV": 0.2, "is": "Sn on a site of Al, with a displaced Al atom 2.9 Å from it. Nearest to the guest are 6 O at 1.96 to 2.08 Å."}, "E": {"r2SCAN_energy_eV": 0.25, "is": "Sn on a site of Al, with a displaced Al atom 2.9 Å from it. Nearest to the guest are 6 O at 1.96 to 2.09 Å."}, "F": {"r2SCAN_energy_eV": 2.16, "is": "Sn between the sites. Nearest to the guest are 6 O at 1.92 to 2.18 Å."}, "G": {"r2SCAN_energy_eV": 2.17, "is": "Sn between the sites. Nearest to the guest are 6 O at 1.91 to 2.16 Å."}}, "hops": [{"hop": 1, "between": ["G", "F"], "largest_moves": "O by 0.7 Å, O by 0.7 Å, Sn by 0.7 Å, O by 0.7 Å and O by 0.7 Å", "r2SCAN_energies_along_it_eV": [2.17, 2.31, 2.32, 2.21, 2.16]}, {"hop": 2, "between": ["G", "G"], "largest_moves": "Sn by 1.4 Å and La by 1.1 Å", "r2SCAN_energies_along_it_eV": [2.17, 2.24, 2.6, 2.67, 2.6, 2.22, 2.17]}, {"hop": 3, "between": ["G", "G"], "largest_moves": "Sn by 1.3 Å", "r2SCAN_energies_along_it_eV": [2.17, 2.25, 2.8, 2.25, 2.17], "is_the_highest": true}], "a_sequence_of_hops_that_repeats": [1, 2, 3, 1], "at_the_highest_saddle": "Nearest to the guest are 4 O at 1.93 to 1.94 Å.", "r2SCAN_top_of_the_lowest_path_found_that_passes_through_A_as_relaxed_eV": 3.73}, "r2SCAN_as_relaxed_by_sites_in_the_supercell_eV": {"80": 2.9, "270": 2.8, "80, for the larger cell's form and saddle": 2.59}, "structures": {"about": "The cells are the host's r²SCAN ones. The atoms are those within 4.5 Å of the guest, in Å from it, as r²SCAN relaxed them. The saddle needn't lie beside the lowest form.", "space_group": "R-3c (167)", "conventional_cell_ang": [[5.368, 0.0, 0.0], [-2.684, 4.649, 0.0], [0.0, 0.0, 13.11]], "supercell_ang": [[-8.052, -4.649, 13.11], [-8.052, 4.649, -13.11], [0.0, -9.297, -13.11]], "lowest_form": ["Sn 0.00 0.00 0.00", "O 0.17 -1.58 -1.20", "O -1.28 0.94 -1.21", "O 1.51 0.86 -1.00", "O -1.55 -0.88 0.96", "O 0.06 1.42 1.48", "O 1.25 -0.66 1.49", "Al 1.39 0.81 2.68", "La -2.85 1.59 1.02", "La -0.05 -3.26 1.02", "La -0.03 -0.02 -3.44", "La 2.76 -1.64 -1.27", "La -0.04 3.21 -1.27", "La -2.81 -1.62 -1.23", "La -0.68 -0.39 3.46", "La 3.01 1.74 0.71", "Al 2.74 -1.61 2.08", "Al -0.02 3.18 2.08", "Al -2.74 1.56 -2.29", "Al -0.02 -3.15 -2.29", "Al 2.69 1.55 -2.35", "Al -2.91 -1.68 2.04", "O 3.90 -0.87 0.76", "O 1.20 3.82 0.76", "O 2.48 -3.12 1.04", "O -1.46 3.71 1.04", "O -3.95 0.79 -1.03", "O -1.29 -3.82 -1.03", "O 1.21 2.25 -3.29", "O 2.56 -0.07 -3.29", "O 3.02 0.21 2.96", "O -1.42 -2.48 3.12", "O 1.69 2.51 2.96", "O -2.87 0.00 3.13", "O -1.44 -2.36 -3.26", "O -2.76 -0.06 -3.27", "O -2.67 3.15 -1.28", "O -1.28 2.36 3.39", "O 1.40 -3.89 -1.29", "O 1.41 -2.29 3.40", "O -2.88 -3.20 1.04", "O 1.23 -2.40 -3.51", "O 2.82 3.17 -1.29", "O -1.47 2.28 -3.51", "O -4.22 -0.89 1.05", "O 4.16 0.86 -1.30"], "highest_saddle": ["Sn 0.00 0.00 0.00", "O 1.25 -0.85 1.20", "O -1.26 0.85 -1.20", "O -0.12 -1.64 -1.03", "O 0.11 1.64 1.03", "La 1.91 1.08 -1.53", "La -1.91 -1.07 1.53", "Al -1.43 -0.82 -2.32", "Al 1.42 0.82 2.32", "Al 1.42 -2.47 0.01", "Al -1.42 2.47 0.00", "O 2.56 -1.34 -1.09", "O -2.56 1.34 1.10", "O 0.13 -0.14 -3.24", "O -0.13 0.14 3.25", "O 2.77 1.38 1.06", "O -2.77 -1.38 -1.05", "O -0.07 3.25 -1.10", "O 0.06 -3.25 1.10", "O 2.58 -0.09 3.36", "O -2.59 0.09 -3.36", "O 2.79 -3.03 1.04", "O -2.79 3.03 -1.04", "O -1.45 -2.38 -3.21", "O 1.45 2.38 3.22", "O 1.45 -3.83 -1.17", "O -1.45 3.83 1.18", "O 1.29 2.36 -3.31", "O -1.29 -2.36 3.32", "O 2.69 3.15 -1.07", "O -2.69 -3.15 1.07", "La 1.36 -2.35 -3.32", "La -1.37 2.35 3.32", "La 4.08 -0.78 1.10", "La -4.08 0.78 -1.10", "La -1.35 2.38 -3.35", "La 1.35 -2.38 3.35", "La -1.39 -3.95 -1.10", "La 1.38 3.95 1.10", "O 2.85 0.12 -3.40", "O -2.85 -0.12 3.40", "O 4.19 0.87 -1.21", "O -4.19 -0.87 1.21"]}, "notes_on_the_results": {"doubts": ["In r²SCAN a form with the displaced host atom further from the guest, or the host further rearranged, lies up to 0.5 eV below the lowest compact form. It isn't the zero here, so the barrier may be too low by that much, or the defect may break up before it travels."]}, "warnings_in_any_run_including_those_set_aside": {"cutoff_below_recommended": "The cutoff of 420 eV is below the recommended 500 eV.", "neb_end_point": "The last end point has a residual force of 0.0918 eV/Å, so the barrier from this end point is underestimated.", "barrier_in_doubt": "The path is highest at an end point, so it has no barrier, to the accuracy of force_tolerance.", "lost_moment": "An atom or the cell lost its initial magnetic moment."}, "run_times": ["a first look at one charge, with several r²SCAN relaxations side by side, in our DFT code (81 atoms): 140 s on 16 vCPUs (AMD EPYC).", "a stretch of the search, which is many r²SCAN relaxations and elastic bands, in our DFT code, 5 runs (81 to 271 atoms): 76 to 6,342 s each on 16 vCPUs (AMD EPYC).", "r²SCAN single point, in our DFT code, 2 runs (81 atoms): 18 to 35 s each on 16 vCPUs (AMD EPYC).", "r²SCAN single point, at the higher cutoff and on the finer mesh, in our DFT code, 5 runs (271 atoms): 92 to 115 s each on 16 vCPUs (AMD EPYC).", "relaxations in r²SCAN and then in HSE06, in our DFT code, 3 runs (81 atoms): 56 to 62 s each on 16 vCPUs (AMD EPYC).", "elastic bands in r²SCAN and then in HSE06, with their ends' relaxations, in our DFT code, 2 runs (81 atoms): 313 to 351 s each on 16 vCPUs (AMD EPYC).", "HSE06 single point, in our DFT code (81 atoms): 44 s on 16 vCPUs (AMD EPYC).", "r²SCAN single points that test a closed shell against spin-polarised states, in our DFT code, 3 runs (81 to 271 atoms): 34 to 269 s each on 16 vCPUs (AMD EPYC)."]}